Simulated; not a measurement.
{"formula": "MgGaN", "space_group": "P4/nmm", "property": "surface energy and work function", "of": {"face": "(1 0 0)", "termination": "MgGaN, with MgGaN at 1.59 Å beneath it as cut"}, "method": {"name": "r²SCAN on a slab", "program": "dft", "known_error": "In our r²SCAN tests, work functions were 0.2 eV too low on average and up to 0.7 (37 faces of 16 crystals), and five elements' mean surface energies within 21% of measurement; compounds' are untested."}, "notes": ["The surface stress is rough: in our test on one face of a metal, it went from 0.8 to 1.9 N/m with the mesh and the thickness.", "The cut breaks 16.9 Mg–N (2.26 Å) and 8.5 Ga–Ga (2.62 Å) bonds per nm², for the two new faces together.", "The slab is bare and stoichiometric. A learned potential (PET-OMat) chose its cut and starting positions, from which r²SCAN relaxed it. A reconstruction may have been missed, and no other thickness was tried."], "caution": "Some of these results are doubtful; see the notes after them.", "values": {"surface_energy_J_per_m2": 1.41, "work_function_eV": 3.63, "tensile_surface_stress_averaged_over_directions_N_per_m": -0.5, "outer_atoms_move_out_from_slab_middle_A": {"Mg": -0.3, "Ga": 0.23, "N": -0.25}}, "structure": {"origin_choice": 2, "cell": {"a": 3.176, "c": 7.443}, "sites": [["Mg", "2c", 0.25, 0.25, 0.1271], ["Ga", "2c", 0.25, 0.25, 0.5909], ["N", "2c", 0.25, 0.25, 0.8401]], "relaxed_in": "r²SCAN", "starting_structure": "a guess, made by putting other elements into another crystal's structure, and relaxing or resizing it with learned potentials", "slab": {"atoms": 30, "thickness_A": 15.9, "surface_cell": {"a": 3.18, "b": 7.44, "gamma": 90.0}}}, "ground_state": {"method": "r²SCAN", "program": "dft", "energy_above_hull_meV_per_atom": 70, "magnetic_order": "none"}, "notes_on_the_results": {"notes": ["The final run, on a finer mesh than the relaxation's, leaves forces of up to 0.13 eV/Å, so the moves are rough.", "Another cut of this face gives 1.06 J/m²."]}, "run_times": {"this_property": ["The learned potential PET-OMat, first guess at the structure, which DFT may not use (6 atoms): 10 s on 4 vCPUs (AMD EPYC).", "The learned potential PET-OMat, screening and relaxations of candidate slabs, 3 runs (at most 112 atoms): from 19 s (1 face) to 2.9 min (14 faces) on 16 vCPUs, summing to 3.9 min.", "r²SCAN relaxation in a fixed cell, 5 runs (cell with vacuum): from 8 s (12 atoms, 144 k-points, 4 steps) to 51 s (60 atoms, 30 k-points, 6 steps) on 16 vCPUs, summing to 1.8 min.", "r²SCAN single point, 4 runs: from 11 s (12 atoms, 1,512 k-points) to 69 s (60 atoms, 72 k-points, cell with vacuum) on 16 vCPUs, summing to 2.4 min.", "r²SCAN single point, 5 runs: from 14 s (6 atoms, 2,916 k-points) to 34 s (6 atoms, 3,016 k-points) on 4 vCPUs (AMD EPYC), summing to 97 s.", "Together these used 2.3 vCPU-hours.", "These runs were for 5 cuts of its faces together."]}}